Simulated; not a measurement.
{"formula": "KMnVCl6", "space_group": "P312", "property": "magnetocrystalline anisotropy and orbital moments", "method": {"name": "r²SCAN with spin–orbit coupling, by second variation with a local stand-in for r²SCAN's exchange–correlation kernel in the spins' response", "program": "dft", "known_error": "On insulators with first-row d³ or high-spin d⁵ ions in our tests, it missed the measured anisotropy by up to 0.35 meV per magnetic atom."}, "notes": ["These values belong to the calculated collinear order, which may well not be the real one, and another order would have others.", "The finest k-mesh has 1,536 points, with 136 empty bands and a smearing of 0.1 eV.", "The remaining notes are on the crystal's structure and ground state.", "In our tests on five chlorides and bromides, the gap in r²SCAN with a U was up to 1.5 eV too narrow.", "r²SCAN+U+rVV10 can choose the wrong magnetic order, or give one to a crystal that really has none."], "caution": "Some of these results are doubtful; see the notes after them.", "values": {"anisotropy_constant_MJ_per_m3": null}, "structure": {"cell": {"a": 6.394, "c": 6.761}, "sites": [["K", "1a", 0, 0, 0], ["Mn", "1d", "1/3", "2/3", 0.5], ["V", "1f", "2/3", "1/3", 0.5], ["Cl", "6l", 0.3713, 0.0162, 0.2964]], "relaxed_in": "r²SCAN+U+rVV10 (U = 1.7 eV on Mn and 1 eV on V)", "starting_structure": "a calculated one from the Alexandria database"}, "ground_state": {"method": "r²SCAN+U+rVV10", "program": "dft", "energy_above_hull_meV_per_atom": 17, "magnetic_order": "ferromagnetic", "kind_of_order_is_decided_in_this_method": false}, "notes_on_the_results": {"notes": ["None of the figures below is given as a value, since r²SCAN loses the gap that the crystal has in its ground state.", "Spin–orbit coupling is added to the collinear state by second variation. In r²SCAN the spin moments within atomic spheres are Mn 4.41, V 1.84 μB. This calculation leaves out the U, so its moments and gap differ from the ground state's. The net spin moment gives μ₀M = 0.34 T. The magnetic atoms are taken to be those of Mn and V.", "The easy axis comes out as c. Spins at right angles to it, along [1 −1 0], cost 0.048 meV per magnetic atom more, so K = 0.064 MJ/m³, to within about 0.041 from the k-points and their smearing.", "Orbital moments within atomic spheres, in second variation, with the spins along c and then along [1 −1 0], and positive where parallel to the atom's spin: Mn 0.003 and 0.003; V −0.098 and −0.086 μB.", "The remaining notes are on the crystal's structure and ground state.", "The magnetic order is undecided, since the lowest states are too close to rank with confidence.", "The gap depends on the order: in r²SCAN+U+rVV10 and on the same k-points, another state, with opposed spins and no net moment, has a gap that is 0.06 eV wider."]}, "run_times": {"this_property": ["r²SCAN single point with force-theorem magnetic anisotropy (9 atoms, 4×4×4 k-mesh, spin-polarised): 1.7 min on 4 vCPUs (Intel Xeon).", "r²SCAN single point with force-theorem magnetic anisotropy, 2 runs (9 atoms, 192 k-points, spin-polarised): 84 s and 4.3 min (1,536-point k-mesh for the non-self-consistent bands) on 16 vCPUs (Intel Xeon).", "pymatgen, Ewald sums of magnetic dipoles: 1 s on 4 vCPUs (Intel Xeon).", "Together these used 99 vCPU-minutes."]}}